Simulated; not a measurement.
{"formula": "Ga2Te3", "space_group": "Cc", "property": "point defect", "of": {"defect": "Sm on Ga's site", "site": ["Ga", "4a", 0, 0.0866, 0]}, "method": {"name": "HSE06 supercell at one k-point, with the atoms held where r²SCAN+rVV10 left them after a search in PBEsol, and corrected for its size, with the 4f electrons of Sm held in the core, as many as Sm³⁺ has", "program": "VASP 6.6.1, with our DFT code for the band gap and the permittivities, and pydefect 0.10.1 for the correction", "known_error": "This sort of defect wasn't checked systematically, but donors' levels deeper than 0.1 eV were 0.3 eV from measured ones on average, and anion vacancies' 0.5 eV; any level at which the 4f shell of Sm gains or loses an electron is missing, and so is any charge that needs one."}, "notes": ["Charges from +2 to −2 were calculated, in a supercell of 50 atoms whose images lie 11.7 Å apart. There, at one mean-value k-point, away from Γ, VASP relaxed 21 defect structures with PBEsol, and then, with r²SCAN+rVV10, the best at each charge that the defect held. A relaxation stops, often at its first step in the second functional, once it is predicted to gain under 4 meV more in the first or 8 meV in the second, and that gain is counted. One that runs out of steps may have up to 50 meV left. The size correction (after Kumagai and Oba) uses a static permittivity of 12.0 to 15.3 by axis. Of two sites it is on the one that is lowest at a charge of 0, by 0.10 eV in PBEsol. Its other charges were started only there, and on another site its levels may differ.", "An electron that might trap itself beside it wasn't sought. Only the nearest neighbours are listed, so longer bonds may be left out.", "The remaining notes are on the crystal's structure and ground state.", "Without spin–orbit coupling, a narrow gap in r²SCAN+rVV10 of a compound of Sb, Te, Hg or Tl can be too wide as well as too narrow.", "With spin–orbit coupling a gap in r²SCAN+rVV10 is usually too narrow, so it needn't be nearer the real one than the gap without."], "caution": "Some of these results are doubtful; see the notes after them.", "structure": {"cell": {"a": 7.231, "b": 12.634, "c": 7.21, "beta": 108.83}, "sites": [["Ga", "4a", 0, 0.0866, 0], ["Ga", "4a", 0.0283, 0.2497, 0.5032], ["Te", "4a", 0.1275, 0.4176, 0.3581], ["Te", "4a", 0.1384, 0.2637, 0.8915], ["Te", "4a", 0.1697, 0.0772, 0.3873]], "relaxed_in": "r²SCAN+rVV10", "starting_structure": "a calculated one from the Materials Project"}, "values": {"host_band_gap_eV": 1.35, "stable_charges": [0, -2], "transition_levels": [{"charges": "0/-2", "above_valence_band_eV": 1.26, "below_conduction_band_eV": 0.08}]}, "ground_state": {"method": "r²SCAN+rVV10", "program": "our DFT code", "energy_above_hull_meV_per_atom": 0, "magnetic_order": "none"}, "notes_on_the_results": {"notes": ["VASP then ran HSE06 on three of the defect's structures and on the perfect cell, with the atoms held. Those are the states that were stable in r²SCAN or might become so, and the hybrid hasn't tested any other charge. The valence-band top is the perfect cell's highest level, moved by r²SCAN's step from its k-point to the true top, and the gap of 1.3 eV is HSE06's by our DFT code. These values leave out spin–orbit coupling, which narrows the ground state's gap by 0.16 eV.", "As the Fermi level rises through the gap, the defect's charge goes from 0 to −2. (0/−2) lies 1.26 eV above the valence-band top and 0.08 eV below the conduction-band bottom. It takes more than one electron at once (negative U), and there the charge −1 lies 0.24 eV higher. No positive state was found to be stable in the gap.", "Counting from the valence-band top, the study from r²SCAN+rVV10's energies, in the same gap, has (0/−2) at 1.21 eV.", "At a charge of 0, it has 5 Te at 2.92 to 3.49 Å and 2 Ga at 3.45 to 3.53 Å, where Ga had 4 Te at 2.55 to 2.67 Å, and lies 1.1 Å off the site, and one Te atom has moved 0.7 Å away from the defect's site. At a charge of −2, it has 5 Te at 2.89 to 3.34 Å, where Ga had 4 Te at 2.55 to 2.67 Å, and lies 1.1 Å off the site, and 2 Te atoms have moved 0.9 to 1.1 Å off their sites.", "The 4f electrons of Sm are held in the core, so any band edge, level or trapping that they would bring is left out. That near the conduction-band bottom, and at so high a charge, (0/−2) may not lie in the gap at all, given the error of the correction for the cell's size."]}, "run_times": {"this_property": ["Our DFT code, r²SCAN single point, 2 runs (10 atoms): 14 s (36 k-points) and 27 s (5×5×5 k-mesh) on 4 vCPUs (AMD EPYC).", "Our DFT code, r²SCAN single point with band energies (10 atoms, 36 k-points, bands at 79 k-points): 18 s on 16 vCPUs (AMD EPYC).", "Our DFT code, r²SCAN single point with band energies, 3 runs (10 atoms): from 18 s (4×4×4 k-mesh, bands at 4 k-points) to 26 s (36 k-points, bands at 46 k-points) on 4 vCPUs (AMD EPYC), summing to 68 s.", "Our DFT code, HSE06 single point with band energies (10 atoms, 60 k-points, bands at 5 k-points): 5.0 min on 16 vCPUs (AMD EPYC).", "Our DFT code, r²SCAN DFPT Γ-point phonons, permittivity and Born charges with their ground state (10 atoms, 80 k-points, 6×6×6 k-mesh for the density and further k-points of its own for the field's response): 3.9 min on 16 vCPUs (AMD EPYC).", "pydefect, finite-size charge corrections, 21 runs: 2 to 3 s each on 4 vCPUs (AMD EPYC), summing to 56 s.", "Its runs, timed or not, include those on the perfect crystal, and the semilocal search for the defect's structures."]}}